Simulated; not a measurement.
{"material": "amorphous SiO₂/largely crystalline HfO₂ with an oxide layer of 50% Pr and 50% Ti, at 3.6×10¹⁴ cations/cm²", "family": "thinner and thicker dipole layers between amorphous silica and largely crystalline hafnia", "design": {"dopant": "Pr", "codopant": "Ti", "share": 50, "cations": 4}, "added_cations_1e14_per_cm2": {"Pr": 1.81, "Ti": 1.81}, "method": "Learned potentials made this structure. NEP89 quenched the two films, and PET-MAD relaxed them, and then, with every mass set to 25 u, melted the middle of the stack at 5000 K, held it at 3200 K for 4.5 ps, cooled it to 1400 K in 9 ps and then to 100 K, and relaxed it. r²SCAN in our DFT code at 500 eV (PAW, Γ point, dipole correction) then relaxed it for up to 12 steps, towards 0.12 eV/Å. Atoms tagged 0 stayed where the potentials put them, and those tagged 2 moved as one body. The undoped stacks' and crystalline oxides' values were calculated beforehand in our DFT code, with the same PAW files. A threshold shift is the vacuum step of a blank, which is the same stack with a layer of HfO₂, less this stack's. The learned potential is poor for open 4f shells, so it melted La in place of Pr, and only the DFT relaxation tells the two apart. There Pr is trivalent, with its 4f electrons held in the core, so their levels are left out of the gap. The blank's layer has as many cations as this one. What HSE06 adds to the blank is taken from a blank with eight. No cell was tested for whether bonds still join the silica to the hafnia.", "check_against_measurements": "At this dose the method failed its check. With La, Al and Y, mean shifts from the blank were 0.165 V off, where predicting no shift gives 0.166, though the three came out in the measured order. From the stack with no layer, which wasn't the check's zero, they were 0.05 V off. The measured values were interpolated or scaled from other doses, and the other elements and quantities are unchecked at this one. No measured shift was compared for Pr. Measured with Ti alone, in other stacks: about +0.25 V for 1 nm of its oxide (Maeng et al., Applied Physics Letters 96, 082905, 2010).", "limits": "There is no silicon channel, gate metal or fixed charge, and the layer was put at the interface by hand. The potentials have no explicit long-range electrostatics. PET-MAD's energies favour large dipoles more than r²SCAN's do, so it probably exaggerates differences between layers. The slab's free faces can set its gap. The melt's height is fixed by an assumed volume for each oxide, which the added thickness mostly repeats.", "note": "This is one small glass. Its step scatters from glass to glass by 0.6 to 1.2 V, depending on the layer, so only the mean of many is a prediction. A state's shares are as our DFT code divides it among the atoms, and another division would give other shares.", "caution": "Some of these results are doubtful; see the notes after them.", "zero_of_the_shifts": "The blank only adds HfO₂ to HfO₂, which should shift nothing, yet its vacuum step lies 0.21 ± 0.05 V from that of the stack with no layer, for an unknown cause. So the zero of these shifts is unsure by about that much, and those from the blank were mostly more negative than the measured ones.", "threshold_shift_of_all_cells_V": {"mean": -0.266, "standard_error": 0.067, "cells": 128, "mean_from_the_stack_with_no_layer": -0.053}, "r2SCAN": {"vacuum_step_hafnia_less_silica_eV": -1.117, "slab_gap_eV": 3.039, "highest_filled_state_shares": {"O": 0.94, "Si": 0.0, "Hf": 0.06, "Ti": 0.0, "Pr": 0.01}, "lowest_empty_state_shares": {"O": 0.2, "Si": 0.01, "Hf": 0.02, "Ti": 0.76, "Pr": 0.01}, "threshold_shift_V": -0.112, "largest_force_left_eV_per_angstrom": 0.074, "dopants": {"Pr": {"effective_coordination_number": 5.82, "oxygen_bond_angstrom": 2.43, "share_of_its_oxygens_on_Si": 0.38, "share_of_its_oxygens_on_Hf": 0.77}, "Ti": {"effective_coordination_number": 4.82, "oxygen_bond_angstrom": 1.902, "share_of_its_oxygens_on_Si": 0.4, "share_of_its_oxygens_on_Hf": 0.6}}, "Si_O_Si_bridges": 42, "oxygens_on_one_Si": 12, "O_O_bonds": 0}, "structure_from_the_learned_potentials": {"cell_angstrom": [10.5, 10.5, 28.0], "elements": "O Si Si O O O Si O O O O Si O Si Si O Si Si O O O Si Si O O O O O O O O O Si O O O Si Si O O O Si O O O O Si O Si O Si O O O O Si O O Si Si O O Si Si O O Si O Si O O O Hf O O Hf O O Hf O O O Hf Hf Hf O O Hf O O Hf O O Hf O O O Hf O O O O O O Hf Hf O O O O O O O O O O O Hf Hf O O O O O O Hf Hf O O Hf O O Hf Hf Hf O O O O Hf O Hf Hf Hf O O O O Ti Pr O O Ti Pr O", "tags": "11011110011110101111101110110111100101000000001100000110011111001001000012212211222112212211122211111112211121121222122111212212221122222111122111111111111", "positions_angstrom": [[1.408, 2.547, 9.874], [1.698, 8.006, 9.53], [0.545, 3.571, 8.996], [10.355, 2.655, 12.121], [10.096, 4.356, 10.112], [7.771, 3.109, 14.31], [5.152, 2.022, 11.985], [4.433, 6.752, 5.409], [5.133, 9.379, 5.905], [0.311, 9.196, 12.064], [4.858, 5.468, 9.649], [8.623, 4.856, 10.594], [8.728, 9.062, 10.452], [8.955, 9.348, 7.046], [6.295, 9.778, 12.5], [5.259, 4.156, 5.465], [1.862, 9.688, 11.917], [9.776, 8.096, 11.226], [3.472, 8.852, 15.787], [5.093, 1.61, 10.398], [6.265, 5.305, 13.985], [8.358, 6.497, 8.299], [2.636, 8.242, 14.54], [6.078, 3.329, 12.242], [1.785, 0.788, 11.79], [4.256, 7.725, 7.846], [8.612, 6.39, 9.943], [8.319, 4.715, 12.208], [6.817, 6.023, 8.223], [5.78, 0.808, 12.835], [5.089, 6.62, 16.56], [7.859, 9.754, 13.04], [5.922, 0.388, 9.684], [9.848, 2.943, 8.022], [9.446, 10.3, 8.26], [9.312, 7.383, 12.573], [4.066, 5.213, 5.843], [0.671, 1.735, 11.093], [5.896, 3.523, 7.875], [5.955, 1.586, 5.95], [10.474, 4.151, 5.732], [6.244, 3.152, 6.33], [1.408, 8.662, 8.083], [2.59, 8.597, 5.842], [10.284, 9.016, 6.12], [8.441, 7.936, 7.62], [7.11, 4.137, 13.168], [10.025, 0.825, 10.463], [6.064, 0.06, 6.564], [7.864, 3.404, 6.143], [1.165, 8.214, 6.55], [2.559, 4.74, 5.396], [1.379, 4.453, 7.899], [7.494, 0.804, 9.632], [1.005, 8.048, 14.907], [1.242, 4.994, 6.347], [0.971, 6.608, 6.378], [2.553, 6.64, 9.466], [3.087, 2.738, 13.992], [8.886, 0.007, 9.736], [5.93, 9.679, 10.841], [7.311, 4.154, 9.918], [9.262, 3.897, 6.807], [3.867, 6.323, 8.636], [2.415, 9.069, 10.522], [5.434, 0.229, 8.063], [4.122, 8.143, 6.248], [0.335, 7.475, 10.184], [6.134, 4.733, 8.937], [9.126, 5.378, 7.449], [7.634, 10.082, 6.406], [3.843, 5.244, 7.442], [3.718, 2.549, 17.082], [5.514, 7.774, 20.788], [5.512, 10.498, 20.594], [9.987, 2.299, 14.005], [9.013, 7.774, 20.786], [7.265, 5.288, 22.549], [9.551, 9.048, 13.891], [0.044, 4.072, 18.524], [9.016, 10.497, 20.595], [0.262, 2.847, 22.599], [9.013, 3.995, 22.176], [9.028, 5.617, 18.394], [7.266, 2.796, 16.392], [3.762, 5.289, 22.549], [9.011, 2.524, 20.786], [1.799, 0.082, 18.442], [3.762, 8.097, 22.601], [7.263, 2.846, 22.604], [0.231, 2.583, 17.257], [3.741, 1.081, 18.765], [10.045, 3.545, 15.603], [9.014, 9.244, 22.178], [0.264, 8.096, 22.601], [0.264, 0.039, 22.552], [3.447, 4.332, 14.273], [0.181, 7.939, 17.106], [5.603, 8.725, 13.491], [7.132, 9.918, 17.247], [9.126, 8.348, 18.283], [1.981, 3.887, 16.824], [1.479, 2.804, 14.104], [0.262, 5.289, 22.549], [2.014, 3.994, 22.176], [8.889, 10.338, 18.266], [3.884, 4.008, 18.55], [0.164, 1.22, 18.978], [7.263, 0.037, 22.552], [7.497, 4.246, 17.667], [8.822, 8.347, 15.527], [9.015, 5.248, 20.592], [1.938, 1.465, 17.025], [2.014, 10.497, 20.594], [5.514, 5.248, 20.593], [5.514, 2.523, 20.789], [7.359, 1.109, 19.079], [5.514, 3.995, 22.176], [7.263, 6.659, 21.076], [2.674, 9.19, 13.207], [4.796, 8.953, 18.073], [0.152, 10.023, 17.196], [2.014, 2.523, 20.786], [9.801, 6.106, 16.62], [3.763, 2.847, 22.602], [3.763, 1.408, 21.077], [5.493, 5.315, 18.232], [7.264, 8.096, 22.603], [2.012, 5.248, 20.593], [2.013, 9.244, 22.177], [2.041, 6.485, 16.892], [5.682, 1.747, 17.066], [0.262, 6.658, 21.075], [5.514, 9.245, 22.178], [0.262, 1.408, 21.076], [2.013, 7.775, 20.785], [3.763, 0.038, 22.552], [0.374, 6.549, 18.954], [3.787, 6.493, 18.879], [1.997, 5.17, 18.452], [8.826, 1.683, 16.924], [7.262, 1.409, 21.078], [3.763, 6.659, 21.075], [5.684, 0.219, 18.452], [5.2, 4.15, 16.313], [2.017, 8.64, 18.135], [7.155, 6.38, 18.918], [3.801, 1.938, 15.159], [3.563, 7.865, 17.426], [6.513, 8.467, 15.569], [3.287, 6.75, 14.351], [3.681, 2.411, 12.524], [4.711, 5.445, 14.971], [1.118, 5.318, 15.038], [10.117, 0.436, 14.319]]}, "structure_after_r2SCAN": {"cell_angstrom": [10.5, 10.5, 28.0], "elements": "O Si Si O O O Si O O O O Si O Si Si O Si Si O O O Si Si O O O O O O O O O Si O O O Si Si O O O Si O O O O Si O Si O Si O O O O Si O O Si Si O O Si Si O O Si O Si O O O Hf O O Hf O O Hf O O O Hf Hf Hf O O Hf O O Hf O O Hf O O O Hf O O O O O O Hf Hf O O O O O O O O O O O Hf Hf O O O O O O Hf Hf O O Hf O O Hf Hf Hf O O O O Hf O Hf Hf Hf O O O O Ti Pr O O Ti Pr O", "tags": "11011110011110101111101110110111100101000000001100000110011111001001000012212211222112212211122211111112211121121222122111212212221122222111122111111111111", "positions_angstrom": [[1.442, 2.583, 9.852], [1.713, 8.038, 9.535], [0.545, 3.571, 8.996], [10.276, 2.741, 12.005], [10.119, 4.409, 10.076], [7.735, 3.374, 14.277], [5.118, 2.216, 11.904], [4.433, 6.752, 5.409], [5.133, 9.379, 5.905], [0.378, 9.351, 12.027], [4.858, 5.466, 9.649], [8.647, 4.9, 10.552], [8.753, 9.116, 10.457], [8.955, 9.348, 7.046], [6.297, 10.003, 12.494], [5.259, 4.156, 5.465], [1.92, 9.846, 11.818], [9.827, 8.218, 11.27], [3.483, 9.254, 15.654], [5.127, 1.764, 10.325], [6.276, 5.575, 13.818], [8.358, 6.497, 8.299], [2.66, 8.586, 14.442], [6.082, 3.495, 12.182], [1.819, 0.939, 11.757], [4.256, 7.725, 7.846], [8.63, 6.427, 9.924], [8.36, 4.833, 12.169], [6.817, 6.023, 8.223], [5.658, 0.994, 12.802], [5.102, 7.012, 16.424], [7.894, 10.126, 12.906], [5.924, 0.488, 9.665], [9.848, 2.943, 8.022], [9.446, 10.3, 8.26], [9.338, 7.604, 12.652], [4.066, 5.213, 5.843], [0.66, 1.808, 11.058], [5.896, 3.523, 7.875], [5.955, 1.586, 5.95], [10.474, 4.151, 5.732], [6.244, 3.152, 6.33], [1.408, 8.662, 8.083], [2.59, 8.597, 5.842], [10.284, 9.016, 6.12], [8.441, 7.936, 7.62], [7.086, 4.346, 13.093], [10.056, 0.864, 10.411], [6.064, 0.06, 6.564], [7.864, 3.404, 6.143], [1.165, 8.214, 6.55], [2.559, 4.74, 5.396], [1.379, 4.453, 7.899], [7.507, 0.866, 9.601], [1.025, 8.446, 14.784], [1.242, 4.994, 6.347], [0.971, 6.608, 6.378], [2.568, 6.67, 9.483], [3.054, 3.143, 13.799], [8.888, 0.053, 9.725], [5.904, 9.826, 10.853], [7.343, 4.171, 9.895], [9.262, 3.897, 6.807], [3.867, 6.323, 8.636], [2.434, 9.176, 10.438], [5.434, 0.229, 8.063], [4.122, 8.143, 6.248], [0.378, 7.523, 10.267], [6.134, 4.733, 8.937], [9.126, 5.378, 7.449], [7.634, 10.082, 6.406], [3.843, 5.244, 7.442], [3.695, 3.016, 16.915], [5.502, 8.289, 20.628], [5.501, 11.012, 20.434], [9.97, 2.658, 13.914], [9.002, 8.288, 20.626], [7.254, 5.802, 22.389], [9.551, 9.438, 13.806], [0.053, 4.577, 18.396], [9.004, 11.012, 20.435], [0.251, 3.361, 22.439], [9.002, 4.509, 22.016], [9.018, 6.093, 18.242], [7.258, 3.179, 16.334], [3.751, 5.803, 22.389], [9.0, 3.038, 20.626], [1.796, 0.581, 18.295], [3.751, 8.611, 22.441], [7.252, 3.361, 22.444], [0.234, 3.098, 17.12], [3.731, 1.552, 18.609], [10.067, 4.002, 15.449], [9.003, 9.758, 22.018], [0.252, 8.61, 22.441], [0.253, 0.553, 22.392], [3.488, 4.716, 14.051], [0.175, 8.411, 16.979], [5.728, 8.931, 13.538], [7.178, 10.473, 17.098], [9.109, 8.835, 18.145], [1.981, 4.384, 16.676], [1.445, 3.291, 13.89], [0.251, 5.803, 22.389], [2.003, 4.508, 22.016], [8.91, 10.836, 18.139], [3.871, 4.482, 18.4], [0.162, 1.728, 18.825], [7.252, 0.551, 22.391], [7.476, 4.7, 17.545], [8.883, 8.817, 15.483], [9.004, 5.762, 20.432], [1.912, 1.954, 16.871], [2.003, 11.011, 20.434], [5.503, 5.763, 20.433], [5.503, 3.038, 20.629], [7.34, 1.651, 18.904], [5.503, 4.509, 22.016], [7.252, 7.174, 20.916], [2.809, 9.43, 13.07], [4.919, 9.386, 17.838], [0.175, 10.48, 17.091], [2.003, 3.037, 20.626], [9.805, 6.557, 16.477], [3.752, 3.362, 22.442], [3.752, 1.922, 20.917], [5.502, 5.757, 18.09], [7.253, 8.61, 22.443], [2.001, 5.762, 20.433], [2.002, 9.758, 22.017], [2.046, 6.978, 16.774], [5.63, 2.177, 16.904], [0.251, 7.173, 20.915], [5.503, 9.759, 22.018], [0.251, 1.922, 20.916], [2.002, 8.289, 20.625], [3.752, 0.552, 22.392], [0.365, 7.058, 18.796], [3.79, 6.978, 18.737], [2.0, 5.666, 18.306], [8.88, 2.138, 16.781], [7.251, 1.923, 20.918], [3.752, 7.174, 20.915], [5.681, 0.688, 18.303], [5.185, 4.56, 16.157], [2.08, 9.148, 18.013], [7.137, 6.878, 18.738], [3.728, 2.363, 15.01], [3.572, 8.325, 17.298], [6.554, 8.81, 15.668], [3.256, 7.083, 14.276], [3.644, 2.703, 12.357], [4.729, 5.812, 14.802], [1.127, 5.764, 14.908], [10.172, 0.809, 14.236]]}, "notes_on_the_results": {"known_limit": "Where our DFT code holds a lanthanide's 4f shell in the core, it uses pslibrary's PAW files with an added f projector. That projector was set by agreement with VASP, so a repeat in VASP isn't wholly independent. "}, "run_times": ["melt and quench of 2 cells with the learned potential PET-MAD, 64 runs (155 atoms): 2,982 to 7,378 s each on 4 vCPUs (AMD EPYC, Intel Xeon).", "r²SCAN relaxation in our DFT code, 128 runs (155 atoms): 131 to 1,157 s each on 16 vCPUs (AMD EPYC, Intel Xeon).", "HSE06 single point in our DFT code, 4 runs (155 atoms): 582 to 663 s each on 16 vCPUs (AMD EPYC)."]}